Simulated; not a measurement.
{"material": "amorphous SiO₂/largely crystalline HfO₂ with an oxide layer of 75% Nd and 25% Sm", "family": "dipole layers between amorphous silica and largely crystalline hafnia", "design": {"dopant": "Sm", "codopant": "Nd", "share": 75}, "added_cations_1e14_per_cm2": {"Nd": 5.44, "Sm": 1.81}, "method": "Learned potentials made this structure. NEP89 quenched the two films, and PET-MAD relaxed them, and then, with every mass set to 25 u, melted the middle of the stack at 5000 K, held it at 3200 K for 4.5 ps, cooled it to 1400 K in 9 ps and then to 100 K, and relaxed it. r²SCAN in our DFT code at 500 eV (PAW, Γ point, dipole correction) then relaxed it for up to 12 steps, towards 0.12 eV/Å. Atoms tagged 0 stayed where the potentials put them, and those tagged 2 moved as one body. The undoped stacks' and crystalline oxides' values were calculated beforehand in our DFT code, with the same PAW files. A threshold shift is the vacuum step of a blank, which is the same stack with a layer of HfO₂, less this stack's. The learned potential is poor for open 4f shells, so it melted La in place of Nd, and only the DFT relaxation tells the two apart. There Nd is trivalent, with its 4f electrons held in the core, so their levels are left out of the gap. The learned potential is poor for open 4f shells, so it melted Y in place of Sm, and only the DFT relaxation tells the two apart. There Sm is trivalent, with its 4f electrons held in the core, so their levels are left out of the gap.", "check_against_measurements": "This method missed its check: for six elements, differences between mean shifts were 0.32 V off, where 0.25 was allowed and predicting no change gives 0.44. That supports a large change's direction, and not its size. The other quantities are unchecked. No measured shift was compared for Nd. No measured shift was compared for Sm.", "limits": "There is no silicon channel, gate metal or fixed charge, and the layer was put at the interface by hand. The potentials have no explicit long-range electrostatics. PET-MAD's energies favour large dipoles more than r²SCAN's do, so it probably exaggerates differences between layers. The slab's free faces can set its gap. The melt's height is fixed by an assumed volume for each oxide, which the added thickness mostly repeats.", "note": "This is one small glass. Its step scatters from glass to glass by 0.6 to 1.2 V, depending on the layer, so only the mean of many is a prediction. A state's shares are as our DFT code divides it among the atoms, and another division would give other shares.", "caution": "Some of these results are doubtful; see the notes after them.", "zero_of_the_shifts": "The blank only adds HfO₂ to HfO₂, which should shift nothing, yet its vacuum step lies 0.26 ± 0.05 V from that of the stack with no layer, for an unknown cause. So the zero of these shifts is unsure by about that much, and those from the blank were mostly more negative than the measured ones.", "threshold_shift_of_all_cells_V": {"mean": -0.48, "standard_error": 0.07, "cells": 128, "mean_from_the_stack_with_no_layer": -0.215}, "r2SCAN": {"vacuum_step_hafnia_less_silica_eV": -1.843, "slab_gap_eV": 4.116, "highest_filled_state_shares": {"Si": 0.01, "O": 0.96, "Hf": 0.02, "Nd": 0.01, "Sm": 0.0}, "lowest_empty_state_shares": {"Si": 0.0, "O": 0.44, "Hf": 0.33, "Nd": 0.22, "Sm": 0.01}, "threshold_shift_V": 0.577, "largest_force_left_eV_per_angstrom": 0.105, "dopants": {"Nd": {"effective_coordination_number": 5.67, "oxygen_bond_angstrom": 2.435, "share_of_its_oxygens_on_Si": 0.35, "share_of_its_oxygens_on_Hf": 0.69}, "Sm": {"effective_coordination_number": 4.96, "oxygen_bond_angstrom": 2.314, "share_of_its_oxygens_on_Si": 0.67, "share_of_its_oxygens_on_Hf": 0.44}}, "Si_O_Si_bridges": 41, "oxygens_on_one_Si": 14, "O_O_bonds": 0}, "structure_from_the_learned_potentials": {"cell_angstrom": [10.5, 10.5, 29.0], "elements": "Si O Si O O O O O O Si O O Si O O O Si O O O Si O O O Si O O O O O Si O Si Si Si Si Si Si O O O O O Si Si O O O Si O O Si O Si Si O O Si O Si O O O O Si O O O O O Si O O O O Hf O O O O Hf O O Hf O Hf Hf O O O O O Hf O Hf O Hf O Hf Hf Hf O Hf O Hf O Hf O Hf O O Hf O O Hf O Hf O O O O O O Hf Hf Hf Hf O O O O Hf O O O O O O O O O Hf O O Nd O Nd O O Sm O Nd O O Nd O Sm Nd O O O O Nd O", "tags": "11010110011110111000000011111010111100011100100100101001100110111001000112222112122212121111211211121212221122211211221112111221122222221111221211111111111111111111", "positions_angstrom": [[0.635, 3.755, 10.783], [4.372, 1.853, 11.971], [9.562, 9.841, 6.349], [9.851, 0.24, 11.382], [8.583, 8.67, 5.74], [9.703, 3.006, 10.527], [2.713, 7.325, 18.273], [3.155, 3.699, 7.904], [9.185, 4.072, 5.644], [3.588, 6.883, 10.63], [3.438, 10.49, 10.152], [9.98, 2.889, 15.933], [8.038, 8.07, 9.424], [2.905, 9.26, 7.636], [2.599, 7.951, 9.941], [2.933, 2.372, 14.191], [2.555, 9.415, 9.264], [1.441, 1.63, 7.339], [7.373, 2.01, 5.823], [2.531, 6.176, 7.354], [7.741, 3.559, 6.275], [5.068, 5.57, 7.633], [2.299, 7.861, 5.413], [6.284, 1.317, 8.095], [0.84, 6.243, 14.857], [1.535, 3.032, 9.662], [9.156, 9.212, 9.335], [3.423, 6.706, 12.203], [7.857, 1.426, 10.067], [8.574, 0.166, 7.365], [5.818, 8.407, 11.535], [7.752, 3.458, 7.93], [3.916, 0.319, 11.682], [7.018, 2.475, 9.064], [2.592, 0.723, 14.398], [9.027, 1.654, 11.153], [7.122, 0.737, 6.838], [2.515, 6.272, 5.736], [0.587, 4.054, 7.359], [5.513, 2.325, 14.401], [0.901, 5.947, 16.505], [3.497, 5.52, 9.774], [2.121, 0.061, 5.435], [1.067, 1.28, 5.77], [9.727, 6.397, 10.88], [4.037, 5.784, 5.259], [10.129, 0.573, 5.436], [1.052, 9.873, 9.635], [3.575, 5.255, 8.188], [0.416, 9.106, 6.86], [0.429, 5.373, 10.544], [7.108, 8.424, 6.439], [8.748, 5.786, 12.03], [5.492, 5.781, 6.073], [1.964, 9.177, 6.31], [7.304, 8.468, 10.858], [5.228, 9.878, 11.863], [1.657, 3.068, 8.076], [7.347, 8.009, 7.999], [4.344, 2.728, 13.372], [8.763, 6.632, 9.598], [6.373, 9.893, 6.28], [10.252, 7.969, 11.31], [10.405, 4.968, 14.437], [10.259, 9.433, 10.468], [0.985, 2.749, 5.061], [1.237, 5.369, 5.188], [0.079, 7.631, 14.627], [6.233, 7.219, 5.807], [6.572, 4.59, 5.747], [0.334, 4.105, 5.758], [5.868, 7.681, 12.984], [8.922, 1.076, 18.043], [2.392, 8.02, 22.118], [0.628, 3.087, 23.933], [4.14, 6.907, 22.405], [5.886, 5.5, 21.919], [0.734, 1.444, 20.231], [4.762, 9.355, 19.418], [7.645, 0.28, 23.87], [5.75, 0.627, 19.562], [4.136, 3.091, 23.932], [0.635, 0.278, 23.876], [4.134, 1.656, 22.407], [8.375, 6.332, 15.839], [0.64, 6.904, 22.412], [9.686, 5.182, 19.834], [7.632, 3.09, 23.929], [9.37, 6.207, 18.199], [5.065, 7.545, 10.403], [6.724, 7.825, 17.384], [9.736, 3.668, 18.347], [9.383, 4.239, 23.506], [2.771, 4.618, 18.049], [5.746, 4.659, 19.979], [2.379, 0.243, 21.921], [7.865, 2.804, 18.465], [6.487, 5.608, 14.25], [6.108, 7.764, 19.317], [2.382, 4.239, 23.506], [2.331, 2.706, 19.698], [5.884, 2.771, 22.111], [6.386, 5.858, 16.362], [4.133, 5.53, 23.873], [0.63, 1.653, 22.404], [4.147, 8.339, 23.933], [9.196, 0.049, 19.765], [0.745, 6.804, 20.299], [5.885, 4.24, 23.5], [7.64, 8.339, 23.931], [5.891, 8.023, 22.11], [9.544, 4.786, 16.58], [1.036, 4.257, 20.029], [9.383, 5.499, 21.926], [2.51, 5.772, 19.762], [3.826, 4.102, 20.275], [9.393, 9.492, 23.502], [9.394, 8.021, 22.118], [3.631, 0.206, 15.509], [4.556, 4.784, 15.948], [7.571, 9.419, 19.472], [0.645, 8.336, 23.939], [3.962, 1.384, 20.24], [4.504, 6.156, 13.824], [3.05, 6.061, 16.729], [7.636, 1.655, 22.4], [5.893, 9.489, 23.502], [7.455, 6.753, 20.333], [7.48, 4.103, 16.891], [5.888, 0.247, 21.919], [7.631, 5.532, 23.878], [7.64, 6.906, 22.406], [4.137, 0.28, 23.875], [2.382, 2.767, 22.121], [9.389, 0.246, 21.915], [2.377, 5.495, 21.923], [2.472, 6.147, 14.646], [6.348, 3.46, 10.149], [5.631, 5.818, 18.369], [7.626, 1.458, 20.225], [0.634, 5.528, 23.883], [2.392, 9.489, 23.507], [7.811, 4.178, 19.96], [9.382, 2.774, 22.113], [7.006, 4.032, 12.216], [1.188, 3.43, 12.224], [5.717, 9.483, 15.837], [0.174, 9.668, 18.642], [5.849, 0.676, 17.556], [0.404, 1.379, 17.114], [4.702, 7.234, 15.694], [8.359, 7.445, 13.709], [8.662, 2.217, 12.658], [7.898, 9.102, 15.272], [9.138, 8.241, 17.076], [5.817, 2.89, 18.857], [0.077, 2.736, 13.863], [2.386, 9.303, 19.713], [4.273, 6.806, 20.343], [4.548, 4.276, 12.928], [1.052, 0.838, 14.923], [2.365, 1.873, 17.881], [4.497, 2.5, 16.633], [2.82, 0.036, 12.9]]}, "structure_after_r2SCAN": {"cell_angstrom": [10.5, 10.5, 29.0], "elements": "Si O Si O O O O O O Si O O Si O O O Si O O O Si O O O Si O O O O O Si O Si Si Si Si Si Si O O O O O Si Si O O O Si O O Si O Si Si O O Si O Si O O O O Si O O O O O Si O O O O Hf O O O O Hf O O Hf O Hf Hf O O O O O Hf O Hf O Hf O Hf Hf Hf O Hf O Hf O Hf O Hf O O Hf O O Hf O Hf O O O O O O Hf Hf Hf Hf O O O O Hf O O O O O O O O O Hf O O Nd O Nd O O Sm O Nd O O Nd O Sm Nd O O O O Nd O", "tags": "11010110011110111000000011111010111100011100100100101001100110111001000112222112122212121111211211121212221122211211221112111221122222221111221211111111111111111111", "positions_angstrom": [[0.912, 3.666, 10.905], [4.34, 1.756, 11.746], [9.562, 9.841, 6.349], [9.851, 0.014, 11.447], [8.583, 8.67, 5.74], [10.068, 2.738, 11.179], [2.828, 6.713, 18.054], [3.155, 3.699, 7.904], [9.185, 4.072, 5.644], [3.61, 6.861, 10.588], [3.593, 10.346, 9.996], [10.132, 2.359, 15.601], [8.138, 7.934, 9.367], [2.905, 9.26, 7.636], [2.595, 7.854, 9.851], [3.06, 2.027, 14.081], [2.575, 9.34, 9.237], [1.441, 1.63, 7.339], [7.373, 2.01, 5.823], [2.531, 6.176, 7.354], [7.741, 3.559, 6.275], [5.068, 5.57, 7.633], [2.299, 7.861, 5.413], [6.284, 1.317, 8.095], [0.898, 5.779, 14.632], [1.506, 2.897, 9.638], [9.241, 9.095, 9.306], [3.409, 6.723, 12.155], [8.217, 1.464, 9.834], [8.574, 0.166, 7.365], [5.939, 8.329, 11.497], [7.752, 3.458, 7.93], [4.104, 0.186, 11.486], [7.098, 2.431, 9.052], [2.846, 0.336, 14.18], [9.051, 1.437, 11.196], [7.122, 0.737, 6.838], [2.515, 6.272, 5.736], [0.587, 4.054, 7.359], [5.634, 2.234, 14.043], [0.973, 5.412, 16.268], [3.527, 5.47, 9.779], [2.121, 0.061, 5.435], [1.067, 1.28, 5.77], [9.753, 6.201, 10.787], [4.037, 5.784, 5.259], [10.129, 0.573, 5.436], [1.113, 9.815, 9.731], [3.575, 5.255, 8.188], [0.416, 9.106, 6.86], [0.494, 5.201, 10.527], [7.108, 8.424, 6.439], [8.746, 5.544, 11.872], [5.492, 5.781, 6.073], [1.964, 9.177, 6.31], [7.426, 8.214, 10.84], [5.503, 9.881, 11.67], [1.657, 3.068, 8.076], [7.347, 8.009, 7.999], [4.335, 2.595, 13.15], [8.891, 6.5, 9.444], [6.373, 9.893, 6.28], [10.28, 7.764, 11.266], [10.464, 4.506, 14.197], [10.311, 9.258, 10.484], [0.985, 2.749, 5.061], [1.237, 5.369, 5.188], [0.125, 7.165, 14.456], [6.233, 7.219, 5.807], [6.572, 4.59, 5.747], [0.334, 4.105, 5.758], [5.91, 7.667, 12.986], [9.069, 0.423, 17.763], [2.538, 7.319, 21.84], [0.775, 2.385, 23.655], [4.287, 6.205, 22.127], [6.033, 4.799, 21.641], [0.879, 0.771, 19.933], [4.91, 8.737, 19.097], [7.791, -0.422, 23.592], [5.848, 0.027, 19.265], [4.283, 2.389, 23.653], [0.782, -0.424, 23.598], [4.281, 0.954, 22.128], [8.475, 5.785, 15.608], [0.787, 6.202, 22.133], [9.807, 4.471, 19.544], [7.779, 2.388, 23.651], [9.464, 5.551, 17.972], [5.083, 7.526, 10.393], [6.799, 7.206, 17.138], [9.854, 3.0, 18.028], [9.53, 3.538, 23.228], [2.885, 4.031, 17.759], [5.904, 4.002, 19.701], [2.526, -0.458, 21.643], [7.98, 2.138, 18.122], [6.534, 5.405, 14.02], [6.224, 7.112, 19.08], [2.529, 3.537, 23.228], [2.502, 2.031, 19.436], [6.031, 2.07, 21.833], [6.487, 5.306, 16.136], [4.28, 4.829, 23.594], [0.777, 0.952, 22.126], [4.294, 7.637, 23.655], [9.372, -0.593, 19.48], [0.923, 6.179, 20.033], [6.032, 3.539, 23.222], [7.787, 7.638, 23.653], [6.038, 7.322, 21.832], [9.648, 4.225, 16.293], [1.175, 3.586, 19.738], [9.53, 4.798, 21.647], [2.649, 5.093, 19.484], [3.971, 3.459, 19.983], [9.54, 8.79, 23.224], [9.541, 7.32, 21.84], [3.98, -0.139, 15.212], [4.678, 4.298, 15.749], [7.862, 8.656, 19.119], [0.792, 7.635, 23.66], [4.125, 0.761, 19.996], [4.521, 5.979, 13.626], [3.127, 5.514, 16.471], [7.782, 0.954, 22.122], [6.04, 8.787, 23.223], [7.559, 6.043, 20.065], [7.572, 3.51, 16.591], [6.035, -0.455, 21.641], [7.778, 4.83, 23.6], [7.787, 6.205, 22.127], [4.284, -0.422, 23.596], [2.528, 2.066, 21.843], [9.536, -0.455, 21.637], [2.524, 4.794, 21.645], [2.531, 5.709, 14.424], [6.442, 3.265, 10.238], [5.772, 5.2, 18.14], [7.741, 0.764, 19.927], [0.781, 4.827, 23.605], [2.539, 8.788, 23.228], [7.95, 3.467, 19.661], [9.529, 2.072, 21.835], [7.036, 3.683, 12.363], [1.73, 3.477, 12.24], [5.859, 8.908, 15.675], [0.331, 8.962, 18.399], [6.054, 0.13, 17.269], [0.588, 0.812, 16.823], [4.683, 6.803, 15.56], [8.419, 7.063, 13.611], [8.406, 1.816, 12.637], [8.028, 8.661, 15.203], [9.162, 7.652, 16.971], [5.928, 2.272, 18.548], [0.328, 2.285, 13.503], [2.45, 8.482, 19.476], [4.4, 6.175, 20.074], [4.525, 4.15, 12.742], [1.31, 0.301, 14.671], [2.643, 1.303, 17.597], [4.684, 1.998, 16.341], [3.039, -0.264, 12.667]]}, "notes_on_the_results": {"known_limit": "Where our DFT code holds a lanthanide's 4f shell in the core, it uses pslibrary's PAW files with an added f projector. That projector was set by agreement with VASP, so a repeat in VASP isn't wholly independent. "}, "run_times": ["melt and quench of 2 cells with the learned potential PET-MAD, 64 runs (164 atoms): 2,916 to 4,838 s each on 4 vCPUs (AMD EPYC, Intel Xeon).", "r²SCAN relaxation in our DFT code, 128 runs (164 atoms): 154 to 1,115 s each on 16 vCPUs (AMD EPYC, Intel Xeon).", "HSE06 single point in our DFT code, 4 runs (164 atoms): 474 to 1,267 s each on 16 vCPUs (AMD EPYC, Intel Xeon)."]}